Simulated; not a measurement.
{"formula": "La2AlSn", "space_group": "Amm2", "property": "electric field gradients and quadrupole couplings", "method": {"name": "r²SCAN", "program": "dft", "known_error": "In our tests on 74 crystals, none a known magnet or with a U, 83 quadrupole couplings lay typically 10% from the measured ones, but small ones can be far off, and in four salts with nearly degenerate d orbitals Fe's Mössbauer splittings were mostly 1.6 to 3 times too large."}, "notes": ["The gradients are for atoms at rest. Vzz is the tensor's principal value of largest size. A coupling is the size of eQVzz/h, for the isotope's tabulated quadrupole moment Q (Stone, IAEA, INDC(NDS)-0833, 2021). A site's number counts its element's sites in the structure's order.", "Spin–orbit coupling is left out, which can move the gradients at and beside Sn. In our tests it moved some heavy elements' by next to nothing, and Bi's in Bi₂Se₃ by over half.", "The gradients are those of the magnetic state, whose order, uneven filling of the orbitals or slight distortion can give a site a gradient or an asymmetry that the structure's symmetry forbids. Where it makes a site's atoms differ, the largest is given. An NQR line leaves out the hyperfine field of that order, which would split it.", "The remaining notes are on the crystal's structure and ground state.", "r²SCAN can give a metal moments that are too large, or that the real one lacks, and can choose the wrong order."], "caution": "Some of these results are doubtful; see the notes after them.", "structure": {"cell": {"a": 4.398, "b": 4.745, "c": 11.923}, "sites": [["La", "2a", 0, 0, 0], ["La", "2b", 0.5, 0, 0.2834], ["Al", "2a", 0, 0, 0.7173], ["Sn", "2b", 0.5, 0, 0.5715]], "relaxed_in": "r²SCAN", "starting_structure": "a guess, made by putting other elements into another crystal's structure, and relaxing or resizing it with learned potentials"}, "values": {"sites": {"La1": {"Vzz_1e21_V_per_m2": -1.42, "asymmetry": 0.69, "isotope": "139La", "quadrupole_coupling_size_MHz": 7.06, "highest_NQR_line_MHz": 1.44}, "La2": {"Vzz_1e21_V_per_m2": -4.87, "asymmetry": 0.15, "isotope": "139La", "quadrupole_coupling_size_MHz": 24.2, "highest_NQR_line_MHz": 5.18}, "Al": {"Vzz_1e21_V_per_m2": 1.63, "asymmetry": 0.92, "Vzz_axis": "along a", "isotope": "27Al", "quadrupole_coupling_size_MHz": 5.77, "highest_NQR_line_MHz": 1.55}, "Sn": {"Vzz_1e21_V_per_m2": -7.35, "asymmetry": 0.73}}}, "ground_state": {"method": "r²SCAN", "program": "dft", "energy_above_hull_meV_per_atom": 36, "magnetic_order": "ferromagnetic", "kind_of_order_is_decided_in_this_method": false}, "notes_on_the_results": {"notes": ["By Löwdin's projections, Al's p orbital along the axis of Vzz holds 0.65 electrons, and the two across it 0.84 each on average. These counts move charge from anions to cations, so they compare only between sites with like neighbours, and to about 0.03 electron. In our tests an imbalance of under 0.2 electron followed the gradient poorly.", "At La1, La2 and Sn, a coarser mesh of k-points may change the gradient by up to a quarter, or by 0.04 × 10²¹ V/m² where it is small.", "Where the asymmetry is near 1, Vzz's sign and axis say little.", "The remaining notes are on the crystal's structure and ground state.", "The magnetic order is undecided, since the lowest states are too close to rank with confidence."]}, "run_times": {"this_property": ["r²SCAN single point with electric field gradients, 2 runs (4 atoms, spin-polarised): 95 s (3,234 k-points) and 2.6 min (8,320 k-points) on 16 vCPUs (AMD EPYC).", "r²SCAN single point (4 atoms, 1,760 k-points, spin-polarised): 61 s on 16 vCPUs (AMD EPYC).", "Together these used 84 vCPU-minutes."]}}